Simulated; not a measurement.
{"material": "GaN with Sc on 25% of the cation sites, as a (0001) film at -1% biaxial strain", "series": ["GaN with n Sc on cation sites, in a cell of 48 formula units, as a film at -1% strain: the number n changes", "GaN with 12 Sc on cation sites, in a cell of 48 formula units, as a film: the strain changes"], "method": "Plane-wave PAW DFT in our DFT code, with static nuclei, in a neutral periodic cell of 48 formula units, Ga36Sc12N48. Structures were searched with the learned potential PET-MAD, which also proposed the steps, and relaxed on r²SCAN+rVV10's forces at the k-point (¼, ¼, ¼). Values in r²SCAN, PBEsol and LDA are each relaxed again in that functional, on its own lattice, and HSE06's are single points on the r²SCAN+rVV10 structures. Energies, gaps and charges are taken on four k-points that include Γ, after a search for lower electronic states, which also tries spin in the main method, and in the others if the gap is narrow. A gap is between the last filled and the first empty level there, a defect's included. The smooth cutoff is centred at 570 eV, or 510 eV in HSE06. The film is a bulk cell with no surfaces, whose plane is held at this strain from the same composition's stress-free wurtzite phase (positive is tensile). Its height is free. The cations are in one fixed quasi-random arrangement. Coordinations are Hoppe's effective ones, with their weighted bond lengths. The layered structure is the wurtzite's own cell, relaxed with each column's mean buckling held at zero, so it needn't be a minimum. Two cells' levels are lined up by the mean electrostatic potential at their N atoms. There is no vibrational, surface or interface energy.", "known_errors": ["The checks against measurements give mean differences, for r²SCAN+rVV10 unless another method is named. Our marks were set beforehand. A value's is in brackets, and changes between compositions or stresses have to be within 50% of their size, with 80% going the right way.", "The lattice constant a, against AlScN and GaScN films: 0.8% off on 13 values (mark 1%); the changes are 31% off; 9 of 9 go the right way. This met our marks.", "The ratio c/a, against AlScN, AlBN, GaScN and ZnMgO films: 0.9% off on 20 values (mark 1.5%); the changes are 33% off; 12 of 12 go the right way. This met our marks.", "The HSE06 gap, against AlScN, AlBN, AlYN and ZnMgO films: 12% off on 13 values (mark 10%); the changes are 39% off; 7 of 8 go the right way. This missed our marks.", "The dopant's share past which rock salt is lower than wurtzite, against where it first appears in films: 33% off on 4 values (mark 25%). This missed our marks. It's 49% against 35 to 40% in AlScN, 37% against 58% in ZnMgO, and 19% against 30% in AlCrN.", "Other dopants weren't checked, nor the effects of vacancies or strain.", "VASP's r²SCAN+rVV10 differs by 1% on 7 energies (of 339 meV per formula unit on average).", "In undoped crystals, on 33 energies (of 350 meV per formula unit on average), the differences from the RPA are 3% for r²SCAN+rVV10, 5% for r²SCAN, 9% for PBEsol, 6% for LDA and 4% for HSE06.", "A doped cell's stress-free phases are searched twice, the second time harder. So a lower form may remain.", "Another quasi-random arrangement of the dopants changed 36 energies between phases by 5% on average, and 27 meV per formula unit at most."], "energy_over_the_wurtzite_phase_meV_per_formula_unit": {"layered hexagonal (held flat)": {"r²SCAN+rVV10": 444.5, "r²SCAN": 440.7, "PBEsol": 420.7, "LDA": 438.7, "HSE06": 448.4, "methods_agree_on_the_sign": "yes"}}, "lowest_of_these": {"r²SCAN+rVV10": "wurtzite", "r²SCAN": "wurtzite", "PBEsol": "wurtzite", "LDA": "wurtzite", "HSE06": "wurtzite"}, "changes": {"from": "GaN with Sc on 25% of the cation sites, as a (0001) film at 0% biaxial strain", "the layered hexagonal (held flat) phase's energy over the wurtzite phase's, in meV per formula unit": {"r²SCAN+rVV10": 59.4, "r²SCAN": 55.0, "PBEsol": 57.8, "LDA": 62.1, "HSE06": 56.2, "methods_agree_on_the_sign": "yes"}, "the wurtzite phase's gap, in eV": {"r²SCAN+rVV10": 0.14, "r²SCAN": 0.15, "PBEsol": 0.14, "LDA": 0.14, "HSE06": 0.15, "methods_agree_on_the_sign": "yes"}, "the wurtzite phase's last filled and first empty levels, in eV": {"HSE06": [-0.1, 0.06]}}, "phases": {"wurtzite": {"search": "PET-MAD relaxed 17 starts, of which 17 kept this phase, and r²SCAN+rVV10 refined 1.", "r²SCAN+rVV10": {"a_A": 3.234, "c_A": 5.238, "c_over_a": 1.62, "mean_u": 0.3796, "least_and_most_buckling_of_a_column_A": [0.5, 0.68], "volume_per_cation_site_A3": 23.73, "by_element": {"Ga": {"coordination": 4.0, "bond_A": 1.947, "bader_charge_e": 1.65}, "Sc": {"coordination": 4.0, "bond_A": 2.066, "bader_charge_e": 1.89}, "N": {"coordination": 3.9, "bond_A": 1.97, "bader_charge_e": -1.71}}, "mean_stress_in_the_plane_GPa": -3.5}, "r²SCAN": {"a_A": 3.24, "c_A": 5.251}, "PBEsol": {"a_A": 3.236, "c_A": 5.243}, "LDA": {"a_A": 3.206, "c_A": 5.195}, "gap_eV": {"r²SCAN+rVV10": 2.97, "r²SCAN": 2.98, "PBEsol": 2.52, "LDA": 2.73, "HSE06": 3.81}}, "layered hexagonal (held flat)": {"r²SCAN+rVV10": {"a_A": 3.234, "c_A": 4.993, "c_over_a": 1.544, "mean_u": 0.5, "least_and_most_buckling_of_a_column_A": [0.0, 0.0], "volume_per_cation_site_A3": 22.62, "by_element": {"Ga": {"coordination": 3.1, "bond_A": 1.84, "bader_charge_e": 1.68}, "Sc": {"coordination": 3.9, "bond_A": 2.024, "bader_charge_e": 1.88}, "N": {"coordination": 3.1, "bond_A": 1.873, "bader_charge_e": -1.73}}, "mean_stress_in_the_plane_GPa": -25.4}, "r²SCAN": {"a_A": 3.24, "c_A": 5.06}, "PBEsol": {"a_A": 3.236, "c_A": 4.989}, "LDA": {"a_A": 3.206, "c_A": 4.922}, "gap_eV": {"r²SCAN+rVV10": 2.58, "r²SCAN": 2.55, "PBEsol": 2.11, "LDA": 2.35, "HSE06": 3.35}, "last_filled_and_first_empty_levels'_shifts_from_the_wurtzite_phase_eV": {"HSE06": [0.7, 0.24]}}}, "r²SCAN+rVV10_structure_of_the_wurtzite_phase": {"cell_A": [[9.703, 0.0, 0.0], [0.0, 11.204, 0.0], [0.0, 0.0, 10.476]], "fractional_positions": {"Ga": "0.9991 0.0032 0.9992; 0.1627 0.2515 0.0013; 0.9991 0.1643 0.2505; 0.1628 0.4137 0.2482; 0.9950 0.0010 0.5014; 0.1568 0.2525 0.5003; 0.9959 0.1684 0.7509; 0.1607 0.4162 0.7521; 0.9991 0.4986 0.9984; 0.0012 0.6689 0.2526; 0.1592 0.9185 0.2548; 0.9958 0.4988 0.5028; 0.1586 0.7515 0.5030; 0.9932 0.6649 0.7477; 0.1605 0.9186 0.7475; 0.3305 0.1720 0.2583; 0.5030 0.4117 0.2545; 0.5068 0.2490 0.4996; 0.3327 0.4976 0.0049; 0.5014 0.7487 0.9971; 0.5051 0.9200 0.2546; 0.5077 0.7502 0.5038; 0.5034 0.9148 0.7470; 0.8351 0.2488 0.9993; 0.6690 0.1625 0.2559; 0.6725 0.9981 0.5025; 0.8339 0.2495 0.5031; 0.6730 0.1648 0.7477; 0.8367 0.4166 0.7519; 0.6673 0.5023 0.9984; 0.8366 0.7489 0.9988; 0.8371 0.9185 0.2521; 0.6742 0.5012 0.5042; 0.8340 0.7503 0.5015; 0.6745 0.6701 0.7517; 0.8383 0.9158 0.7486", "Sc": "0.1567 0.7500 0.9960; 0.3304 0.0002 0.0065; 0.5026 0.2539 0.0036; 0.3331 0.9968 0.4871; 0.3288 0.1645 0.7419; 0.5048 0.4177 0.7449; 0.3323 0.6705 0.2473; 0.3293 0.4966 0.4914; 0.3323 0.6682 0.7455; 0.6726 0.9961 0.9962; 0.8356 0.4135 0.2474; 0.6689 0.6703 0.2461", "N": "0.9998 0.0022 0.1873; 0.1633 0.2484 0.1893; 0.9966 0.1647 0.4378; 0.1506 0.4126 0.4331; 0.9980 0.0046 0.6876; 0.1524 0.2550 0.6858; 0.9992 0.1683 0.9384; 0.1654 0.4167 0.9405; 0.0084 0.5067 0.1840; 0.1584 0.7574 0.1929; 0.9972 0.6637 0.4402; 0.1508 0.9129 0.4393; 0.9991 0.5003 0.6897; 0.1525 0.7542 0.6905; 0.9877 0.6574 0.9319; 0.1584 0.9231 0.9330; 0.3317 0.0027 0.2119; 0.5017 0.2453 0.2028; 0.3304 0.1798 0.4461; 0.5139 0.4141 0.4424; 0.3327 0.9875 0.6865; 0.5102 0.2430 0.6855; 0.3267 0.1722 0.9403; 0.5002 0.4265 0.9415; 0.3340 0.4888 0.1955; 0.5004 0.7622 0.1821; 0.3329 0.6777 0.4488; 0.5151 0.9116 0.4395; 0.3234 0.4941 0.6868; 0.5130 0.7514 0.6888; 0.3364 0.6622 0.9475; 0.4983 0.9100 0.9324; 0.6695 0.9998 0.1955; 0.8330 0.2390 0.1857; 0.6708 0.1634 0.4425; 0.8336 0.4145 0.4457; 0.6713 0.9986 0.6909; 0.8339 0.2516 0.6896; 0.6748 0.1694 0.9327; 0.8331 0.4149 0.9416; 0.6596 0.4962 0.1840; 0.8444 0.7563 0.1852; 0.6700 0.6650 0.4443; 0.8347 0.9151 0.4395; 0.6806 0.5073 0.6902; 0.8350 0.7528 0.6873; 0.6697 0.6683 0.9411; 0.8461 0.9103 0.9339"}}, "run_times": ["one phase's search with PET-MAD, and its r²SCAN+rVV10 relaxations in our DFT code, 2 runs (96 atoms): 131 to 198 s each on 4 vCPUs (AMD EPYC).", "one phase's r²SCAN+rVV10 relaxations in our DFT code as a clamped film, with starts and steps from PET-MAD (96 atoms): 121 s on 8 vCPUs (AMD EPYC).", "one route's r²SCAN+rVV10 relaxations and elastic bands in our DFT code, with starts and steps from PET-MAD (96 atoms): 728 s on 8 vCPUs (AMD EPYC).", "r²SCAN+rVV10 single points in our DFT code, with a search for lower electronic states and Bader charges (96 atoms): 652 s on 8 vCPUs (Intel Xeon).", "the phases, bands and saddle relaxed again in r²SCAN, in our DFT code, with steps from PET-MAD (96 atoms): 1,086 s on 8 vCPUs (Intel Xeon).", "r²SCAN single points in our DFT code, with a search for lower electronic states (96 atoms): 234 s on 8 vCPUs (AMD EPYC).", "the phases, bands and saddle relaxed again in PBEsol, in our DFT code, with steps from PET-MAD (96 atoms): 376 s on 8 vCPUs (Intel Xeon).", "PBEsol single points in our DFT code, with a search for lower electronic states (96 atoms): 77 s on 8 vCPUs (Intel Xeon).", "the phases, bands and saddle relaxed again in LDA, in our DFT code, with steps from PET-MAD (96 atoms): 409 s on 8 vCPUs (Intel Xeon).", "LDA single points in our DFT code, with a search for lower electronic states (96 atoms): 92 s on 8 vCPUs (Intel Xeon).", "HSE06 single points in our DFT code, with a search for lower electronic states (96 atoms): 863 s on 16 vCPUs (AMD EPYC)."]}